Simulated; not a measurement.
{"series": "Core levels of the products of the adsorption of SiH2Cl2 on bare silicides and aluminides", "what_changes": "the compound", "about": "These values are gathered from the members' own records, and the series may have further members that aren't given here. A pair of members is compared in the methods that have both. The methods disagree on it if two put it in opposite orders, each by more than any stated margin, and it's otherwise too close to tell if one is within that margin. Signs are counted likewise. A percentage is null where the mean size is within the margin. Agreement between methods doesn't show that they're right.", "quantities": [{"quantity": "Si 2p3/2 binding energy from the Fermi level, in eV", "methods_and_checks": ["Plane-wave PAW DFT in VASP 6.6.1, as the difference of total energies with and without a core hole, corrected on a surface for the hole's periodic images. Each functional takes the same structure, which r²SCAN+rVV10 in our DFT code relaxed, mostly from a learned potential's proposal. Each element's binding energies are tied to one measured line, so the functionals' agreement on their size shows little, and it's their changes between members that test them. The runs have a frozen core, and on our test molecules r²SCAN's 2p shifts of Al, Si, P and S were on average 6 to 7% larger than all-electron PySCF's, by up to 0.6 eV, and some metals' were off by as large a share or more. A small shift whose initial- and final-state parts nearly cancel can be off by a larger one. A member with unlike atoms of an element gives the sort that its note names. Unless the quantity names an element, that atom can be of another element from one member to the next, as the one that binds comes first. Outside metals each face has its own zero, its vacuum level, so a change of binding energy between faces includes that of their potentials, and spectra wouldn't show it as it stands. Members can differ in their site and coverage, and their own records have the known errors."], "members": [{"member": "bare C54-TiSi₂(001)", "note": "2p3/2 of Si in SiH2, bonded to 2 H, and to 2 Si and Ti of the surface; its sort is unchecked against measurements", "r²SCAN": 99.39, "RPBE": 99.44, "PBEsol": 99.51}, {"member": "bare CoSi₂(111), ending in a Si–Co–Si trilayer", "note": "2p3/2 of Si in ClH2Si, bonded to 2 H and Cl, and to Co and Si of the surface; its sort is unchecked against measurements", "r²SCAN": 100.6, "RPBE": 100.58, "PBEsol": 100.61}, {"member": "bare NiSi(010), in the setting Pnma, whose b is the shortest axis", "note": "2p3/2 of Si in ClH2Si, bonded to 2 H and Cl, and to Si of the surface; its sort is unchecked against measurements", "r²SCAN": 100.69, "RPBE": 100.67, "PBEsol": 100.66}, {"member": "bare RuAl(110)", "note": "2p3/2 of Si in ClSi, bonded to Cl, and to 2 Ru of the surface; its sort is unchecked against measurements", "r²SCAN": 99.75, "RPBE": 99.79, "PBEsol": 99.9}], "agreement": {"margin": 0.1, "all methods": {"on_each_member's_sign": {"agree": 4, "disagree": 0}, "on_each_pair's_order": {"agree": 5, "disagree": 0, "too_close_to_tell": 1}}, "RPBE against r²SCAN": {"on_each_member's_sign": {"agree": 4, "disagree": 0}, "on_each_pair's_order": {"agree": 5, "disagree": 0, "too_close_to_tell": 1}, "mean_difference": 0.0125, "mean_absolute_difference_as_percent_of_the_mean_size": 0.0, "mean_absolute_difference_in_changes_between_members_as_percent_of_their_mean_size": 5.7}, "PBEsol against r²SCAN": {"on_each_member's_sign": {"agree": 4, "disagree": 0}, "on_each_pair's_order": {"agree": 5, "disagree": 0, "too_close_to_tell": 1}, "mean_difference": 0.0625, "mean_absolute_difference_as_percent_of_the_mean_size": 0.1, "mean_absolute_difference_in_changes_between_members_as_percent_of_their_mean_size": 13.7}}}, {"quantity": "shift from free SiH2Cl2's Si bonded to 2 H and 2 Cl, in eV", "methods_and_checks": ["Plane-wave PAW DFT in VASP 6.6.1, as the difference of total energies with and without a core hole, corrected on a surface for the hole's periodic images. Each functional takes the same structure, which r²SCAN+rVV10 in our DFT code relaxed, mostly from a learned potential's proposal. Each element's binding energies are tied to one measured line, so the functionals' agreement on their size shows little, and it's their changes between members that test them. The runs have a frozen core, and on our test molecules r²SCAN's 2p shifts of Al, Si, P and S were on average 6 to 7% larger than all-electron PySCF's, by up to 0.6 eV, and some metals' were off by as large a share or more. A small shift whose initial- and final-state parts nearly cancel can be off by a larger one. A member with unlike atoms of an element gives the sort that its note names. Unless the quantity names an element, that atom can be of another element from one member to the next, as the one that binds comes first. Outside metals each face has its own zero, its vacuum level, so a change of binding energy between faces includes that of their potentials, and spectra wouldn't show it as it stands. Members can differ in their site and coverage, and their own records have the known errors."], "members": [{"member": "bare C54-TiSi₂(001)", "note": "2p3/2 of Si in SiH2, bonded to 2 H, and to 2 Si and Ti of the surface; counted from free SiH2Cl2's Si bonded to 2 H and 2 Cl; its sort is unchecked against measurements", "r²SCAN": -5.69, "RPBE": -5.59, "PBEsol": -5.38}, {"member": "bare CoSi₂(111), ending in a Si–Co–Si trilayer", "note": "2p3/2 of Si in ClH2Si, bonded to 2 H and Cl, and to Co and Si of the surface; counted from free SiH2Cl2's Si bonded to 2 H and 2 Cl; its sort is unchecked against measurements", "r²SCAN": -2.96, "RPBE": -3.05, "PBEsol": -2.92}, {"member": "bare NiSi(010), in the setting Pnma, whose b is the shortest axis", "note": "2p3/2 of Si in ClH2Si, bonded to 2 H and Cl, and to Si of the surface; counted from free SiH2Cl2's Si bonded to 2 H and 2 Cl; its sort is unchecked against measurements", "r²SCAN": -3.43, "RPBE": -3.48, "PBEsol": -3.34}, {"member": "bare RuAl(110)", "note": "2p3/2 of Si in ClSi, bonded to Cl, and to 2 Ru of the surface; counted from free SiH2Cl2's Si bonded to 2 H and 2 Cl; its sort is unchecked against measurements", "r²SCAN": -4.35, "RPBE": -4.32, "PBEsol": -4.04}], "agreement": {"margin": 0.1, "all methods": {"on_each_member's_sign": {"agree": 4, "disagree": 0}, "on_each_pair's_order": {"agree": 6, "disagree": 0}}, "RPBE against r²SCAN": {"on_each_member's_sign": {"agree": 4, "disagree": 0}, "on_each_pair's_order": {"agree": 6, "disagree": 0}, "mean_difference": -0.0025, "mean_absolute_difference_as_percent_of_the_mean_size": 1.6, "mean_absolute_difference_in_changes_between_members_as_percent_of_their_mean_size": 7.1}, "PBEsol against r²SCAN": {"on_each_member's_sign": {"agree": 4, "disagree": 0}, "on_each_pair's_order": {"agree": 6, "disagree": 0}, "mean_difference": 0.188, "mean_absolute_difference_as_percent_of_the_mean_size": 4.6, "mean_absolute_difference_in_changes_between_members_as_percent_of_their_mean_size": 11.3}}}, {"quantity": "Cl 2p3/2 binding energy from the Fermi level, in eV", "methods_and_checks": ["Plane-wave PAW DFT in VASP 6.6.1, as the difference of total energies with and without a core hole, corrected on a surface for the hole's periodic images. Each functional takes the same structure, which r²SCAN+rVV10 in our DFT code relaxed, mostly from a learned potential's proposal. Each element's binding energies are tied to one measured line, so the functionals' agreement on their size shows little, and it's their changes between members that test them. The runs have a frozen core, and on our test molecules r²SCAN's 2p shifts of Al, Si, P and S were on average 6 to 7% larger than all-electron PySCF's, by up to 0.6 eV, and some metals' were off by as large a share or more. A small shift whose initial- and final-state parts nearly cancel can be off by a larger one. A member with unlike atoms of an element gives the sort that its note names. Unless the quantity names an element, that atom can be of another element from one member to the next, as the one that binds comes first. Outside metals each face has its own zero, its vacuum level, so a change of binding energy between faces includes that of their potentials, and spectra wouldn't show it as it stands. Members can differ in their site and coverage, and their own records have the known errors."], "members": [{"member": "bare C54-TiSi₂(001)", "note": "2p3/2 of Cl, bonded to Ti of the surface; its sort is unchecked against measurements", "r²SCAN": 197.99, "RPBE": 198.02, "PBEsol": 198.06}, {"member": "bare CoSi₂(111), ending in a Si–Co–Si trilayer", "note": "2p3/2 of Cl, bonded to Si and Co of the surface; its sort is unchecked against measurements", "r²SCAN": 198.77, "RPBE": 198.81, "PBEsol": 198.86}, {"member": "bare NiSi(010), in the setting Pnma, whose b is the shortest axis", "note": "2p3/2 of Cl, bonded to Si of the surface; its sort is unchecked against measurements", "r²SCAN": 198.77, "RPBE": 198.76, "PBEsol": 198.78}, {"member": "bare RuAl(110)", "note": "2p3/2 of Cl, bonded to Al and 2 Ru of the surface; its sort is unchecked against measurements", "r²SCAN": 198.84, "RPBE": 198.9, "PBEsol": 198.97}], "agreement": {"margin": 0.1, "all methods": {"on_each_member's_sign": {"agree": 4, "disagree": 0}, "on_each_pair's_order": {"agree": 3, "disagree": 0, "too_close_to_tell": 3}}, "RPBE against r²SCAN": {"on_each_member's_sign": {"agree": 4, "disagree": 0}, "on_each_pair's_order": {"agree": 3, "disagree": 0, "too_close_to_tell": 3}, "mean_difference": 0.03, "mean_absolute_difference_as_percent_of_the_mean_size": 0.0, "mean_absolute_difference_in_changes_between_members_as_percent_of_their_mean_size": 8.6}, "PBEsol against r²SCAN": {"on_each_member's_sign": {"agree": 4, "disagree": 0}, "on_each_pair's_order": {"agree": 3, "disagree": 0, "too_close_to_tell": 3}, "mean_difference": 0.075, "mean_absolute_difference_as_percent_of_the_mean_size": 0.0, "mean_absolute_difference_in_changes_between_members_as_percent_of_their_mean_size": 14.9}}}, {"quantity": "shift from free SiH2Cl2's Cl bonded to Si, in eV", "methods_and_checks": ["Plane-wave PAW DFT in VASP 6.6.1, as the difference of total energies with and without a core hole, corrected on a surface for the hole's periodic images. Each functional takes the same structure, which r²SCAN+rVV10 in our DFT code relaxed, mostly from a learned potential's proposal. Each element's binding energies are tied to one measured line, so the functionals' agreement on their size shows little, and it's their changes between members that test them. The runs have a frozen core, and on our test molecules r²SCAN's 2p shifts of Al, Si, P and S were on average 6 to 7% larger than all-electron PySCF's, by up to 0.6 eV, and some metals' were off by as large a share or more. A small shift whose initial- and final-state parts nearly cancel can be off by a larger one. A member with unlike atoms of an element gives the sort that its note names. Unless the quantity names an element, that atom can be of another element from one member to the next, as the one that binds comes first. Outside metals each face has its own zero, its vacuum level, so a change of binding energy between faces includes that of their potentials, and spectra wouldn't show it as it stands. Members can differ in their site and coverage, and their own records have the known errors."], "members": [{"member": "bare C54-TiSi₂(001)", "note": "2p3/2 of Cl, bonded to Ti of the surface; counted from free SiH2Cl2's Cl bonded to Si; its sort is unchecked against measurements", "r²SCAN": -4.7, "RPBE": -4.71, "PBEsol": -4.55}, {"member": "bare CoSi₂(111), ending in a Si–Co–Si trilayer", "note": "2p3/2 of Cl, bonded to Si and Co of the surface; counted from free SiH2Cl2's Cl bonded to Si; its sort is unchecked against measurements", "r²SCAN": -2.39, "RPBE": -2.52, "PBEsol": -2.39}, {"member": "bare NiSi(010), in the setting Pnma, whose b is the shortest axis", "note": "2p3/2 of Cl, bonded to Si of the surface; counted from free SiH2Cl2's Cl bonded to Si; its sort is unchecked against measurements", "r²SCAN": -2.97, "RPBE": -3.08, "PBEsol": -2.94}, {"member": "bare RuAl(110)", "note": "2p3/2 of Cl, bonded to Al and 2 Ru of the surface; counted from free SiH2Cl2's Cl bonded to Si; its sort is unchecked against measurements", "r²SCAN": -2.86, "RPBE": -2.9, "PBEsol": -2.69}], "agreement": {"margin": 0.1, "all methods": {"on_each_member's_sign": {"agree": 4, "disagree": 0}, "on_each_pair's_order": {"agree": 6, "disagree": 0}}, "RPBE against r²SCAN": {"on_each_member's_sign": {"agree": 4, "disagree": 0}, "on_each_pair's_order": {"agree": 6, "disagree": 0}, "mean_difference": -0.0725, "mean_absolute_difference_as_percent_of_the_mean_size": 2.2, "mean_absolute_difference_in_changes_between_members_as_percent_of_their_mean_size": 6.1}, "PBEsol against r²SCAN": {"on_each_member's_sign": {"agree": 4, "disagree": 0}, "on_each_pair's_order": {"agree": 6, "disagree": 0}, "mean_difference": 0.0875, "mean_absolute_difference_as_percent_of_the_mean_size": 2.7, "mean_absolute_difference_in_changes_between_members_as_percent_of_their_mean_size": 8.9}}}, {"quantity": "shift from the substrate's own line, of a surface atom that the species has changed, in eV", "methods_and_checks": ["Plane-wave PAW DFT in VASP 6.6.1, as the difference of total energies with and without a core hole, corrected on a surface for the hole's periodic images. Each functional takes the same structure, which r²SCAN+rVV10 in our DFT code relaxed, mostly from a learned potential's proposal. Each element's binding energies are tied to one measured line, so the functionals' agreement on their size shows little, and it's their changes between members that test them. The runs have a frozen core, and on our test molecules r²SCAN's 2p shifts of Al, Si, P and S were on average 6 to 7% larger than all-electron PySCF's, by up to 0.6 eV, and some metals' were off by as large a share or more. A small shift whose initial- and final-state parts nearly cancel can be off by a larger one. A member with unlike atoms of an element gives the sort that its note names. Unless the quantity names an element, that atom can be of another element from one member to the next, as the one that binds comes first. Outside metals each face has its own zero, its vacuum level, so a change of binding energy between faces includes that of their potentials, and spectra wouldn't show it as it stands. Members can differ in their site and coverage, and their own records have the known errors."], "members": [{"member": "bare C54-TiSi₂(001)", "note": "2p3/2 of surface Ti bonded to 8 Si, and to Cl of the species; its sort is unchecked against measurements", "r²SCAN": 0.89, "RPBE": 0.82, "PBEsol": 0.81}, {"member": "bare CoSi₂(111), ending in a Si–Co–Si trilayer", "note": "2p3/2 of surface Si bonded to 3 Co and 3 Si, and to Cl of the species; its sort is unchecked against measurements", "r²SCAN": 0.23, "RPBE": 0.19, "PBEsol": 0.2}, {"member": "bare NiSi(010), in the setting Pnma, whose b is the shortest axis", "note": "2p3/2 of surface Ni bonded to 4 Si, and to Cl of the species; its sort is unchecked against measurements", "r²SCAN": -0.93, "RPBE": -0.91, "PBEsol": -0.89}, {"member": "bare RuAl(110)", "note": "3d5/2 of surface Ru bonded to H, 6 Al and 4 Ru, and to Si of the species; its sort is unchecked against measurements", "r²SCAN": 0.36, "RPBE": 0.34, "PBEsol": 0.31}], "agreement": {"margin": 0.1, "all methods": {"on_each_member's_sign": {"agree": 4, "disagree": 0}, "on_each_pair's_order": {"agree": 6, "disagree": 0}}, "RPBE against r²SCAN": {"on_each_member's_sign": {"agree": 4, "disagree": 0}, "on_each_pair's_order": {"agree": 6, "disagree": 0}, "mean_difference": -0.0275, "mean_absolute_difference_as_percent_of_the_mean_size": 6.2, "mean_absolute_difference_in_changes_between_members_as_percent_of_their_mean_size": 5.2}, "PBEsol against r²SCAN": {"on_each_member's_sign": {"agree": 4, "disagree": 0}, "on_each_pair's_order": {"agree": 6, "disagree": 0}, "mean_difference": -0.03, "mean_absolute_difference_as_percent_of_the_mean_size": 8.3, "mean_absolute_difference_in_changes_between_members_as_percent_of_their_mean_size": 6.8}}}]}